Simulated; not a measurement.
{"formula": "Ba2Ir3PdSn4", "space_group": "P-4m2", "property": "electric field gradients and quadrupole couplings", "method": {"name": "r²SCAN", "program": "our DFT code", "known_error": "These runs use's own PAW data, which differ from the ground state's."}, "notes": ["The gradients are for atoms at rest. Vzz is the tensor's principal value of largest size. A coupling is the size of eQVzz/h, for the isotope's tabulated quadrupole moment Q (Stone, IAEA, INDC(NDS)-0833, 2021). A site's number counts its element's sites in the structure's order.", "Spin–orbit coupling is left out, which can move the gradients at and beside Ir and Sn. In our tests it moved some heavy elements' by next to nothing, and Bi's in Bi₂Se₃ by over half."], "caution": "Some of these results are doubtful; see the notes after them.", "values": {"sites": {"Ba": {"Vzz_1e21_V_per_m2": -2.53, "asymmetry": 0.86, "isotope": "137Ba", "quadrupole_coupling_size_MHz": 14.4, "highest_NQR_line_MHz": 8.05}, "Ir1": {"Vzz_1e21_V_per_m2": 7.87, "asymmetry": 0.0, "Vzz_axis": "along c", "isotope": "191Ir", "quadrupole_coupling_size_MHz": 155, "highest_NQR_line_MHz": 77.6}, "Ir2": {"Vzz_1e21_V_per_m2": -7.85, "asymmetry": 0.07, "Vzz_axis": "along c (towards a neighbouring Sn)", "isotope": "191Ir", "quadrupole_coupling_size_MHz": 155, "highest_NQR_line_MHz": 77.5}, "Pd": {"Vzz_1e21_V_per_m2": 9.88, "asymmetry": 0.0, "isotope": "105Pd", "quadrupole_coupling_size_MHz": 158, "highest_NQR_line_MHz": 47.3}, "Sn1": {"Vzz_1e21_V_per_m2": -5.36, "asymmetry": 0.0}, "Sn2": {"Vzz_1e21_V_per_m2": -6.99, "asymmetry": 0.0}, "Sn3": {"Vzz_1e21_V_per_m2": 9.82, "asymmetry": 0.78}}}, "structure": {"cell": {"a": 4.724, "c": 10.596}, "sites": [["Ba", "2g", 0, 0.5, 0.2448], ["Ir", "1a", 0, 0, 0], ["Ir", "2g", 0, 0.5, 0.6258], ["Pd", "1b", 0.5, 0.5, 0], ["Sn", "1c", 0.5, 0.5, 0.5], ["Sn", "1d", 0, 0, 0.5], ["Sn", "2g", 0, 0.5, 0.8784]], "relaxed_in": "r²SCAN", "starting_structure": "a calculated one from the Alexandria database"}, "ground_state": {"method": "r²SCAN", "program": "our DFT code", "energy_above_hull_meV_per_atom": 20, "magnetic_order": "none"}, "notes_on_the_results": {"notes": ["By Löwdin's projections in our DFT code, Ir1's d orbitals hold 8.23 electrons, and dxy + dx²−y² − (dxz + dyz)/2 − dz² is −0.25, with z along the axis of Vzz; Ir2's d orbitals hold 8.25 electrons, and dxy + dx²−y² − (dxz + dyz)/2 − dz² is −0.03, with z along the axis of Vzz. These counts move charge from anions to cations, so they compare only between sites with like neighbours, and to about 0.03 electron. A positive imbalance makes Vzz more positive, but uneven p orbitals, which aren't counted, often outweigh it.", "The gradient at Pd is what is left of large parts that cancel. In our repeats of gradients over 0.3 × 10²¹ V/m² that passed our other checks, our DFT code's and VASP's sizes differed by over a quarter at 3 of 36 sites of Pd.", "The gradient at Ir1 and Ir2 is less sure than the known error says.", "At Ba, Pd, Sn1, Sn2 and Sn3, a coarser mesh of k-points may change the gradient by up to a quarter, or by 0.04 × 10²¹ V/m² where it is small.", "Where the asymmetry is near 1, Vzz's sign and axis say little."]}, "run_times": {"this_property": ["Our DFT code, r²SCAN single point with electric field gradients (10 atoms, 1,620 k-points): 2.8 min on 4 vCPUs (Intel Xeon).", "Our DFT code, r²SCAN single point with electric field gradients on a coarser k-mesh as a check (10 atoms, 768 k-points): 36 s on 4 vCPUs (Intel Xeon).", "Our DFT code, r²SCAN single point (10 atoms, 384 k-points): 86 s on 4 vCPUs (AMD EPYC).", "Together these used 19 vCPU-minutes."]}}